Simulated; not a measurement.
{"formula": "NbNi2Zn", "space_group": "P4/mmm", "property": "optical response and colour of a metal", "method": {"name": "r²SCAN", "program": "dft", "known_error": "In our tests on 21 metals, its reflectance near 633 nm missed the measured one by 4 percentage points in the median, but by 19 to 28 in copper, TiN and AuAl₂, and in an earlier test by 38 in VN."}, "notes": ["The spectrum is that of independent particles, without local fields or spin–orbit coupling. The free electrons' damping isn't calculated, but taken as 0.1 eV. The transitions between bands are smeared by 0.1 eV, and their lifetimes, which would smooth peaks and dips, are left out.", "A reflectance is a flat surface's at normal incidence, and the colour is that of its mirror reflection in daylight. They and ε are means over polarisations. The film is free-standing and has that mean ε, and the sunlight is AM1.5G. The sphere is far smaller than the wavelength, and a value for a range is a mean over photon energy. The dip is the lowest clear local minimum from 390 to 750 nm, and its place is only rough.", "The lowest plasmon is taken as the first energy at which ε₁ rises through zero with an ε₂ under 2, or under 5 if that zero is sharp. The strongest peak of energy loss can lie far higher. Over 8 eV ε₁ often grazes zero, so the plasmon can be many eV wide, and another zero could have counted. Its energy hasn't been tested against measurement."], "values": {"unscreened_plasma_energy_of_free_electrons_eV": 5.38, "least_unscreened_plasma_energy_over_polarisations_eV": 4.69, "polarisation_of_plasmon_and_onset": "across c", "lowest_plasmon_eV": 14.55, "interband_onset_eV": null, "reflectance_percent": {"450 nm": 44, "550 nm": 60, "633 nm": 64, "650 nm": 64}, "permittivity_at_633_nm": {"ε1": -8.8, "ε2": 23}, "dip_in_reflectance": {"wavelength_nm": 430, "reflectance_percent": 44}, "interband_ε2": {"0.5 eV": 58, "0.75 eV": 49, "1 eV": 45, "1.25 eV": 38, "1.5 eV": 29, "2 eV": 21, "3 eV": 14, "5 eV": 10}, "plasmonic_quality_−ε1/ε2_at_633_nm": 0.39, "colour_CIELAB": {"L*": 81, "a*": 0, "b*": 14, "C*": 14}, "sunlight_absorbed_by_an_opaque_piece_percent": 36, "daylight_through_a_10_nm_film_percent": 26, "width_of_hyperbolic_range_eV": 0.0, "absorption_of_a_small_sphere_in_water_um2_per_um3": {"400 to 700 nm": 16, "700 to 1350 nm": 4.1}, "mean_interband_ε2_from_800_to_2500_nm": 43}, "structure": {"cell": {"a": 2.735, "c": 6.847}, "sites": [["Nb", "1a", 0, 0, 0], ["Ni", "2h", 0.5, 0.5, 0.2722], ["Zn", "1b", 0, 0, 0.5]], "relaxed_in": "r²SCAN", "starting_structure": "a calculated one from the Alexandria database"}, "ground_state": {"method": "r²SCAN", "program": "dft", "energy_above_hull_meV_per_atom": 46, "magnetic_order": "none"}, "notes_on_the_results": {"notes": ["The free electrons' plasma energy is 5.38 eV (5.7 across c and 4.7 along c). The plasmon is given for light polarised across c, where the crystal conducts best. That polarisation's ε₁ first rises through zero at 2.66 eV, but with an ε₂ of 12 that is too damped to count as a plasmon. The lowest zero that is sharp, or has little loss, is the plasmon at 14.55 eV.", "Up to 8 eV, the mean ε₂ of the transitions between bands has a local peak of 17 at 3.3 eV. For light polarised across c, the ε₂ of the transitions between bands is already over 1 at 0.3 eV, the lowest energy that is looked at, so no onset is given. A clear window, in which it stays under 1 just above the plasmon, is looked for only where the plasmon lies under 5 eV.", "At 633 nm, depending on the polarisation, it reflects 65% across c and 62% along c, a contrast of 3 points.", "Between 0.5 and 5 eV, a small sphere of it in water absorbs with its most prominent peak at 2.56 eV, where its cross-section for each volume is 22 μm² per μm³ and ε is −1.9 + 12i for the polarisation that absorbs most. By 5 eV that cross-section has risen further, to 53. The sphere's plasmon needs ε₁ near −3.5 and a small ε₂.", "From 3.65 eV to 3.97 eV, ε₁ is negative for one polarisation and positive for another, and that is the widest of several such stretches. But to count as hyperbolic it has to be larger in size than ε₂ in both, and no such range is 0.05 eV wide. Within that stretch it comes nearest at 3.80 eV, where ε is 0.94 + 14i across c and −5.3 + 15i along c.", "The remaining notes are on the crystal's structure and ground state.", "Another structure of this formula, one built by analogy with a form of NbCo₂Zn, in space group Fm-3m, lies 13 meV per atom below the crystal."]}, "run_times": {"this_property": ["r²SCAN single point with independent-particle optics (4 atoms, 1,152 k-points, 64 bands, k·p interpolation between the k-points): 1.7 min on 4 vCPUs (Intel Xeon)."]}}